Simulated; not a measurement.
{"formula": "SrZrTeO6", "space_group": "P-31c", "property": "infrared spectrum", "method": {"name": "r²SCAN, from the harmonic vibrations at Γ and the Born charges", "program": "dft", "known_error": "In our tests of r²SCAN on 200 measured infrared and Raman lines of 41 crystals, half of the frequencies were within 1.6% and nine in ten within 7%, soft ones worst, but no intensity was compared with a measurement."}, "notes": ["By symmetry, the optical modes are 3A1g + 8Eg, seen in Raman spectra alone; 5A2u + 9Eu, seen in infrared spectra alone; and 4A1u + 5A2g, seen in neither.", "Only a few kinds of bond are examined in naming a mode's motion, so it may also stretch others.", "The lines are at their harmonic, transverse frequencies. Stability away from Γ wasn't calculated. Intensities are areas, averaged over directions and for a mole of the formula as it's written. A relative one has the largest as 100, and is null where symmetry forbids the line. Brackets give the direction of the field that is absorbed. Only the main shares of the kinetic energy are given.", "The values leave out spin–orbit coupling.", "The remaining notes are on the crystal's structure and ground state.", "The gap in r²SCAN is typically 20 to 30% too narrow, by our tests."], "values": {"infrared_active_lines": 14, "strongest_line_cm-1": 437, "its_intensity_km_per_mol": 2146, "total_intensity_km_per_mol": 6776, "highest_polar_longitudinal_frequency_cm-1": 720, "lines": [{"frequency_cm-1": 67, "symmetry": "Eg", "relative_intensity": null, "raman_active": true, "kinetic_energy": "Te 41%, O 30%, Zr 30%"}, {"frequency_cm-1": 93, "symmetry": "A2g", "relative_intensity": null, "raman_active": false, "kinetic_energy": "Zr 45%, O 28%, Te 27%"}, {"frequency_cm-1": 97, "symmetry": "A2u (∥ c)", "relative_intensity": 4, "raman_active": false, "kinetic_energy": "Te 30%, Zr 30%, O 24%"}, {"frequency_cm-1": 111, "symmetry": "Eu (⊥ c)", "relative_intensity": 0, "raman_active": false, "kinetic_energy": "Sr 99%"}, {"frequency_cm-1": 113, "symmetry": "A2g", "relative_intensity": null, "raman_active": false, "kinetic_energy": "Zr 45%, Te 44%"}, {"frequency_cm-1": 128, "symmetry": "Eu (⊥ c)", "relative_intensity": 8, "raman_active": false, "kinetic_energy": "Sr 78%"}, {"frequency_cm-1": 144, "symmetry": "A2u (∥ c)", "relative_intensity": 3, "raman_active": false, "kinetic_energy": "Sr 48%, Zr 38%"}, {"frequency_cm-1": 175, "symmetry": "A1u", "relative_intensity": null, "raman_active": false, "kinetic_energy": "Sr 99%"}, {"frequency_cm-1": 185, "symmetry": "Eu (⊥ c)", "relative_intensity": 0, "raman_active": false, "kinetic_energy": "O 96%"}, {"frequency_cm-1": 206, "symmetry": "Eg", "relative_intensity": null, "raman_active": true, "kinetic_energy": "O 94%"}, {"frequency_cm-1": 236, "symmetry": "A2u (∥ c)", "relative_intensity": 1, "raman_active": false, "kinetic_energy": "O 73%"}, {"frequency_cm-1": 246, "symmetry": "A2g", "relative_intensity": null, "raman_active": false, "kinetic_energy": "O 88%"}, {"frequency_cm-1": 283, "symmetry": "Eu (⊥ c)", "relative_intensity": 52, "raman_active": false, "kinetic_energy": "Zr 57%, O 36%"}, {"frequency_cm-1": 287, "symmetry": "Eg", "relative_intensity": null, "raman_active": true, "kinetic_energy": "Zr 57%, O 34%"}, {"frequency_cm-1": 288, "symmetry": "A1u", "relative_intensity": null, "raman_active": false, "kinetic_energy": "O 100%"}, {"frequency_cm-1": 306, "symmetry": "A1g", "relative_intensity": null, "raman_active": true, "kinetic_energy": "O 100%"}, {"frequency_cm-1": 331, "symmetry": "Eu (⊥ c)", "relative_intensity": 15, "raman_active": false, "kinetic_energy": "O 61%, Te 32%"}, {"frequency_cm-1": 338, "symmetry": "Eg", "relative_intensity": null, "raman_active": true, "kinetic_energy": "O 66%, Te 31%"}, {"frequency_cm-1": 437, "symmetry": "Eu (⊥ c)", "relative_intensity": 100, "raman_active": false, "kinetic_energy": "O 88%"}, {"frequency_cm-1": 446, "symmetry": "Eg", "relative_intensity": null, "raman_active": true, "kinetic_energy": "O 90%"}, {"frequency_cm-1": 494, "symmetry": "Eu (⊥ c)", "relative_intensity": 52, "raman_active": false, "kinetic_energy": "O 97%"}, {"frequency_cm-1": 494, "symmetry": "Eg", "relative_intensity": null, "raman_active": true, "kinetic_energy": "O 97%"}, {"frequency_cm-1": 516, "symmetry": "A2u (∥ c)", "relative_intensity": 26, "raman_active": false, "kinetic_energy": "O 82%"}, {"frequency_cm-1": 543, "symmetry": "A2g", "relative_intensity": null, "raman_active": false, "kinetic_energy": "O 95%"}, {"frequency_cm-1": 557, "symmetry": "Eu (⊥ c)", "relative_intensity": 13, "raman_active": false, "kinetic_energy": "O 97%", "motion": "stretches Te–O"}, {"frequency_cm-1": 568, "symmetry": "Eg", "relative_intensity": null, "raman_active": true, "kinetic_energy": "O 97%", "motion": "stretches Te–O"}, {"frequency_cm-1": 597, "symmetry": "A2u (∥ c)", "relative_intensity": 22, "raman_active": false, "kinetic_energy": "O 86%", "motion": "stretches Te–O"}, {"frequency_cm-1": 635, "symmetry": "A1g", "relative_intensity": null, "raman_active": true, "kinetic_energy": "O 100%"}, {"frequency_cm-1": 637, "symmetry": "A1u", "relative_intensity": null, "raman_active": false, "kinetic_energy": "O 99%"}, {"frequency_cm-1": 641, "symmetry": "Eu (⊥ c)", "relative_intensity": 19, "raman_active": false, "kinetic_energy": "O 93%", "motion": "stretches Te–O"}, {"frequency_cm-1": 647, "symmetry": "Eg", "relative_intensity": null, "raman_active": true, "kinetic_energy": "O 92%", "motion": "stretches Te–O"}, {"frequency_cm-1": 681, "symmetry": "A2g", "relative_intensity": null, "raman_active": false, "kinetic_energy": "O 78%, Te 16%", "motion": "stretches Te–O"}, {"frequency_cm-1": 687, "symmetry": "A1g", "relative_intensity": null, "raman_active": true, "kinetic_energy": "O 100%", "motion": "stretches Te–O"}, {"frequency_cm-1": 689, "symmetry": "A1u", "relative_intensity": null, "raman_active": false, "kinetic_energy": "O 100%", "motion": "stretches Te–O"}]}, "structure": {"cell": {"a": 5.418, "c": 10.512}, "sites": [["Sr", "2b", 0, 0, 0], ["Zr", "2c", "1/3", "2/3", 0.25], ["Te", "2d", "2/3", "1/3", 0.25], ["O", "12i", 0.0242, 0.3891, 0.6465]], "relaxed_in": "r²SCAN", "starting_structure": "a calculated one from the Alexandria database"}, "ground_state": {"method": "r²SCAN", "program": "dft", "energy_above_hull_meV_per_atom": 21, "magnetic_order": "none"}, "notes_on_the_results": {"notes": ["The Born charges, as means over directions and each element's atoms, are 2.67 for Sr, 4.72 for Zr, 4.82 for Te and −2.04 for O. A line's dipole needn't follow from the mean Born charges, since their principal values run from 2.89 to 5.64 for Zr, from 3.25 to 5.61 for Te and from −3.00 to −1.11 for O."]}, "run_times": {"this_property": ["r²SCAN DFPT Γ-point phonons, permittivity and Born charges with their ground state (18 atoms, 48 k-points, further k-points of its own for the field's response): 1.8 min on 16 vCPUs (Intel Xeon)."]}}